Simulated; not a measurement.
{"formula": "Zn2(PO4)(OH)", "space_group": "P-1", "property": "elastic stiffness", "method": {"name": "r²SCAN, from the stresses under strains of about 1% with the atoms relaxed, at 0 K", "program": "dft", "known_error": "In our tests of r²SCAN on semiconductors and insulators without moments, the bulk modulus was typically 6% from the measured one (167 crystals), and the shear modulus 4%, mostly too high (57)."}, "notes": ["The constants are the independent ones, in Voigt's notation, with x along a and y in the plane of a and b.", "The first three moduli are a polycrystal's, as Hill's means of Reuss's and Voigt's bounds, and they give the sound speeds and the Debye temperature. The hydrostatic bulk modulus is a single crystal's, in the limit of zero pressure. The minimum conductivity is Cahill's estimate of what vibrations alone would carry in the same solid fully disordered, at high temperature, and isn't the crystal's.", "An elastically stable crystal can still have unstable vibrations.", "The remaining notes are on the crystal's structure and ground state.", "The gap in r²SCAN is typically 20 to 30% too narrow, by our tests."], "values": {"bulk_modulus_GPa": 77.9, "shear_modulus_GPa": 36.0, "young_modulus_GPa": 93.6, "poisson_ratio": 0.3, "elastically_stable": true, "elastic_constants_GPa": {"C11": 132, "C12": 62.1, "C13": 61.1, "C22": 155, "C23": 59.0, "C33": 120, "C44": 39.4, "C55": 35.0, "C66": 43.3, "C14": -0.7, "C15": 19.6, "C16": 8.2, "C24": -1.2, "C25": 17.7, "C26": 6.3, "C34": -1.6, "C35": 20.9, "C36": 9.4, "C45": 8.5, "C46": 13.2, "C56": -0.6}, "density_g_per_cm3": 4.15, "hydrostatic_bulk_modulus_GPa": 69.9, "bulk_modulus_bounds_GPa": [69.9, 85.8], "shear_modulus_bounds_GPa": [33.5, 38.6], "universal_anisotropy_index": 0.99, "bulk_over_shear_modulus": 2.16, "young_moduli_along_x_y_z_GPa": [90.7, 115, 80.1], "linear_compressibilities_along_x_y_z_per_TPa": [4.71, 3.43, 6.16], "longitudinal_sound_speed_km_per_s": 5.51, "transverse_sound_speed_km_per_s": 2.95, "mean_sound_speed_km_per_s": 3.29, "debye_temperature_K": 443, "minimum_lattice_thermal_conductivity_W_per_m_K": 1.3}, "measured": ["Measured: density 4.14 g/cm³ (tarbuttite).", "Measured: density 4.11 g/cm³ (tarbuttite, calculated from X-ray cell).", "Measured: density 4.15 g/cm³ (tarbuttite, single crystal, colourless natural crystals)."], "structure": {"cell": {"a": 5.539, "b": 5.688, "c": 6.482, "alpha": 77.25, "beta": 77.39, "gamma": 87.05}, "sites": [["Zn", "2i", 0.0276, 0.2371, 0.3101], ["Zn", "2i", 0.3863, 0.7486, 0.0075], ["H", "2i", 0.433, 0.4037, 0.3235], ["P", "2i", 0.1634, 0.2512, 0.7753], ["O", "2i", 0.031, 0.7479, 0.0128], ["O", "2i", 0.0577, 0.1134, 0.6341], ["O", "2i", 0.2246, 0.5098, 0.6499], ["O", "2i", 0.36, 0.3876, 0.2039], ["O", "2i", 0.3997, 0.1208, 0.834]], "relaxed_in": "r²SCAN", "starting_structure": "a measured one from the Crystallography Open Database"}, "ground_state": {"method": "r²SCAN", "program": "dft", "energy_above_hull_meV_per_atom": 0, "magnetic_order": "none"}, "run_times": {"this_property": ["r²SCAN relaxation in a fixed cell for the elastic constants, 13 runs (18 atoms, 112 k-points): from 11 s (1 step) to 30 s (5 steps) on 16 vCPUs (AMD EPYC), summing to 4.3 min."]}}